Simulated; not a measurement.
{"formula": "Cu2CdSiSe2S2", "space_group": "Fmm2", "property": "infrared spectrum", "method": {"name": "r²SCAN, from the harmonic vibrations at Γ and the Born charges", "program": "dft", "known_error": "In our tests of r²SCAN on 200 measured infrared and Raman lines of 41 crystals, half of the frequencies were within 1.6% and nine in ten within 7%, soft ones worst, but no intensity was compared with a measurement."}, "notes": ["By symmetry, the optical modes are 3A2, seen in Raman spectra alone; and 6A1 + 6B1 + 6B2, seen in both Raman and infrared spectra.", "Only a few kinds of bond are examined in naming a mode's motion, so it may also stretch others.", "The lines are at their harmonic, transverse frequencies. Stability away from Γ wasn't calculated. Intensities are areas, averaged over directions and for a mole of the formula as it's written. A relative one has the largest as 100, and is null where symmetry forbids the line. Brackets give the direction of the field that is absorbed. Only the main shares of the kinetic energy are given.", "The remaining notes are on the crystal's structure and ground state.", "r²SCAN puts Cu's and Ag's filled d levels too high, so such a compound's gap is typically 0.6 to 1.1 eV too narrow, and can close."], "caution": "Some of these results are doubtful; see the notes after them.", "structure": {"cell": {"a": 7.89, "b": 7.926, "c": 10.578}, "sites": [["Cu", "8b", 0.25, 0.25, 0], ["Cd", "4a", 0, 0, 0.2286], ["Si", "4a", 0, 0, 0.7305], ["Se", "8c", 0, 0.2241, 0.8669], ["S", "8d", 0.2169, 0, 0.6061]], "relaxed_in": "r²SCAN", "starting_structure": "a calculated one from the Open Quantum Materials Database"}, "values": {"infrared_active_lines": 18, "strongest_line_cm-1": 462, "its_intensity_km_per_mol": 580, "total_intensity_km_per_mol": 1978, "highest_polar_longitudinal_frequency_cm-1": 489, "lines": [{"frequency_cm-1": 51, "symmetry": "B2 (∥ b)", "relative_intensity": 1, "raman_active": true, "kinetic_energy": "Cu 41%, Cd 32%, Se 18%"}, {"frequency_cm-1": 53, "symmetry": "B1 (∥ a)", "relative_intensity": 0, "raman_active": true, "kinetic_energy": "Cd 52%, Cu 24%"}, {"frequency_cm-1": 72, "symmetry": "A2", "relative_intensity": null, "raman_active": true, "kinetic_energy": "Cu 84%"}, {"frequency_cm-1": 79, "symmetry": "A1 (∥ c)", "relative_intensity": 0, "raman_active": true, "kinetic_energy": "Cd 63%"}, {"frequency_cm-1": 105, "symmetry": "B2 (∥ b)", "relative_intensity": 0, "raman_active": true, "kinetic_energy": "Cu 72%, Se 22%"}, {"frequency_cm-1": 111, "symmetry": "B1 (∥ a)", "relative_intensity": 1, "raman_active": true, "kinetic_energy": "Cu 82%"}, {"frequency_cm-1": 145, "symmetry": "A1 (∥ c)", "relative_intensity": 10, "raman_active": true, "kinetic_energy": "Cu 62%, Se 28%"}, {"frequency_cm-1": 153, "symmetry": "B2 (∥ b)", "relative_intensity": 11, "raman_active": true, "kinetic_energy": "Se 36%, Cu 33%, Cd 24%"}, {"frequency_cm-1": 164, "symmetry": "B1 (∥ a)", "relative_intensity": 18, "raman_active": true, "kinetic_energy": "Cu 49%, Se 27%"}, {"frequency_cm-1": 182, "symmetry": "A2", "relative_intensity": null, "raman_active": true, "kinetic_energy": "Se 86%"}, {"frequency_cm-1": 190, "symmetry": "B2 (∥ b)", "relative_intensity": 9, "raman_active": true, "kinetic_energy": "Se 70%, Cd 20%"}, {"frequency_cm-1": 201, "symmetry": "A1 (∥ c)", "relative_intensity": 2, "raman_active": true, "kinetic_energy": "Se 86%"}, {"frequency_cm-1": 209, "symmetry": "B1 (∥ a)", "relative_intensity": 2, "raman_active": true, "kinetic_energy": "S 34%, Se 27%, Si 18%"}, {"frequency_cm-1": 256, "symmetry": "B1 (∥ a)", "relative_intensity": 18, "raman_active": true, "kinetic_energy": "S 83%"}, {"frequency_cm-1": 266, "symmetry": "A1 (∥ c)", "relative_intensity": 6, "raman_active": true, "kinetic_energy": "S 71%, Se 25%"}, {"frequency_cm-1": 271, "symmetry": "B2 (∥ b)", "relative_intensity": 8, "raman_active": true, "kinetic_energy": "S 75%, Cu 18%"}, {"frequency_cm-1": 292, "symmetry": "A2", "relative_intensity": null, "raman_active": true, "kinetic_energy": "S 95%"}, {"frequency_cm-1": 312, "symmetry": "A1 (∥ c)", "relative_intensity": 7, "raman_active": true, "kinetic_energy": "S 71%, Si 15%"}, {"frequency_cm-1": 393, "symmetry": "B2 (∥ b)", "relative_intensity": 62, "raman_active": true, "kinetic_energy": "Si 84%, Se 16%", "motion": "stretches Si–Se"}, {"frequency_cm-1": 462, "symmetry": "B1 (∥ a)", "relative_intensity": 100, "raman_active": true, "kinetic_energy": "Si 59%, S 41%", "motion": "stretches Si–S"}, {"frequency_cm-1": 463, "symmetry": "A1 (∥ c)", "relative_intensity": 83, "raman_active": true, "kinetic_energy": "Si 65%, S 31%", "motion": "stretches Si–S and Si–Se"}]}, "ground_state": {"method": "r²SCAN", "program": "dft", "energy_above_hull_meV_per_atom": 15, "magnetic_order": "none"}, "notes_on_the_results": {"notes": ["The second strongest line, at 463 cm⁻¹, is 83% as strong as the strongest, so a small error could make them change places.", "The Born charges, as means over directions and each element's atoms, are 0.81 for Cu, 2.37 for Cd, 2.85 for Si, −1.58 for Se and −1.84 for S. A line's dipole needn't follow from the mean Born charges, since their principal values run from −2.36 to −0.95 for Se and from −2.80 to −1.13 for S."]}, "run_times": {"this_property": ["r²SCAN DFPT Γ-point phonons, permittivity and Born charges with their ground state (8 atoms, 128 k-points, further k-points of its own for the field's response): 75 s on 16 vCPUs (AMD EPYC)."]}}